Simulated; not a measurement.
{"reaction": "TeCl(OiPr) → TeCl + OiPr", "what": "Loss of OiPr from chloro(isopropoxo)tellurium as a radical, in the gas", "ligands": {"OiPr": "isopropoxo"}, "about": "Each species is calculated as one uncharged molecule in vacuum, in its lowest form found, whatever its form in a real solid, liquid or vapour. Molecules are chosen to fill series, and some have never been made.", "series": ["Loss of OiPr from MCl(OiPr) as a radical, in the gas", "Loss of X from TeClX as a radical, in the gas", "Loss of OiPr from Te(OiPr)Z as a radical, in the gas"], "method": {"program": "The DFT code, in Gaussian basis sets, with all electrons and scalar relativity (X2C).", "structures": "Shapes, conformers and spins were searched with the learned potential OrbMol-v2. The lowest few of each spin were then relaxed in PBE0-D3(BJ), which also gave the harmonic vibrations. That used x2c-TZVPPall on C and H, and the energies' basis on other atoms.", "energies": "Single points on those structures, each with a search for lower electronic states, in x2c-TZVPPall (quadruple zeta from K on) with added diffuse functions, and with no counterpoise correction. Open shells are unrestricted, and so is a singlet where that lowers it. Each species has the spin that is lowest in ωB97M-V, which is the main method. ωB97M(2) is a double hybrid.", "CCSD(T)": "On restricted Hartree–Fock orbitals, in x2c-TZVPPall, plus MP2's change on going to x2c-QZVPPall with added diffuse functions. Hf to Hg instead have cc-pwCVTZ-PP and cc-pwCVQZ-PP, with core potentials. The valence is correlated, with any shells just under it, and the rest is frozen. It isn't extrapolated to a complete basis.", "thermal_terms": "An ideal gas at 1 bar, of rigid rotors with PBE0-D3(BJ)'s unscaled harmonic vibrations. The entropy of modes under about 100 cm⁻¹ is damped by Grimme's formula. Only one conformer counts, so entropies and free energies of floppy molecules are rough. All the methods share these terms, and the spin–orbit shift.", "charges_and_bond_orders": "Intrinsic charges and spin populations come from the DFT code's own form of intrinsic atomic orbitals, and bond orders are Wiberg–Mayer indices in similar orbitals.", "spin_orbit_coupling": "Its shift is that of self-consistent two-component PBE0, in a triple-zeta basis with spin–orbit core potentials on heavy atoms. A light degenerate radical has its first-order lowering instead, and a free F, Cl or Br atom has its hydride's shift plus that lowering (an atom's from the DFT code's built-in PBE atom)."}, "check_against_measurements": "This reaction counts as unchecked, as the check had too few cases like it. On 36 measured main-group bond enthalpies (nearly all to H, halogens or alkyls, and none of them to Ga or In), ωB97M-V is off by a mean of 10 kJ/mol (3.1%), and passes the marks that were set beforehand.", "check_of_the_search": "Of 139 random reactions that were searched again, with 2.5 times the effort and other random starts, 0 of 263 species and 2 of 32 saddles came out over 4 kJ/mol lower. The largest fall in a barrier was 41 kJ/mol (13%). The reaction enthalpies moved by a mean of 0.1 kJ/mol (0.04%). That leaves out 1 whose repeat hadn't ended.", "doubts": ["TeCl has a degenerate ground state, whose spin–orbit lowering (about 22 kJ/mol to first order) is treated only roughly, and may be missed in part or wholly. Every method shares that error."], "products_less_reactants": {"enthalpy_at_298_K_kJ_per_mol": {"ωB97M-V": 220.7, "PBE0-D3(BJ)": 215.1, "r²SCAN-D4": 212.4, "ωB97M(2)": 235.9, "CCSD(T)": 233.5}, "agreement": "The 5 values agree on its sign. They span 24 kJ/mol, or 11% of ωB97M-V's.", "its_parts_kJ_per_mol": {"ωB97M-V electronic energy": 254.2, "spin–orbit shift": -24.8, "PBE0-D3(BJ) zero-point energy": -9.7, "heating to 298 K": 1.1}, "PBE0-D3(BJ)_entropy_at_298_K_J_per_mol_K": 160, "ωB97M-V_Gibbs_energy_at_1_bar_kJ_per_mol": {"298 K": 173, "500 K": 139, "700 K": 105}, "D3(BJ)_dispersion's_part_of_PBE0's_value_kJ_per_mol": 11.4}, "the_broken_bond_in_PBE0-D3(BJ)": {"ligand": "OiPr", "distances_Å": {"Te–O": 1.93}, "bond_order": 0.86, "relaxed_force_constant_N_per_m": 345, "ligand's_intrinsic_charge_e": -0.38, "ligand's_Bader_charge_e": -0.52, "electronic_energy_to_part_the_unrelaxed_fragments_kJ_per_mol": 256, "their_relaxation_afterwards_kJ_per_mol": {"the rest": -1, "the ligand": -8}}, "ceilings_on_the_rate": {"method": "A rough ceiling, as no path was searched: the equilibrium constant, times the rate at which the two products would rejoin if every collision of hard spheres 5 Å across did so, and at most kT/h. A barrier to rejoining, a change of spin or the need to line up makes the real rate lower, perhaps by powers of ten. It's the forward rate alone, in the high-pressure limit, so a small molecule at a reactor's pressure can be far slower, and a surface far faster. The rates aren't checked against measurements, and an error of 10 kJ/mol changes one 8-fold at 300 °C. The methods share their entropies, whose error can be tenfold too, and isn't in the spread.", "200 °C": {"log10_of_the_rate_per_s": {"ωB97M-V": -6.1, "PBE0-D3(BJ)": -5.4, "r²SCAN-D4": -5.2, "ωB97M(2)": -7.7, "CCSD(T)": -7.5}, "spread_across_methods_in_powers_of_ten": 2.6, "in_ωB97M-V": {"set_by": "the products' parting", "ΔH_kJ_per_mol": 220, "log10_of_the_prefactor_of_exp(−ΔH/RT)_per_s": 18.2}}, "300 °C": {"log10_of_the_rate_per_s": {"ωB97M-V": -1.8, "PBE0-D3(BJ)": -1.3, "r²SCAN-D4": -1.0, "ωB97M(2)": -3.2, "CCSD(T)": -3.0}, "spread_across_methods_in_powers_of_ten": 2.1, "in_ωB97M-V": {"set_by": "the products' parting", "ΔH_kJ_per_mol": 219, "log10_of_the_prefactor_of_exp(−ΔH/RT)_per_s": 18.1}}, "400 °C": {"log10_of_the_rate_per_s": {"ωB97M-V": 1.2, "PBE0-D3(BJ)": 1.6, "r²SCAN-D4": 1.8, "ωB97M(2)": 0.0, "CCSD(T)": 0.2}, "spread_across_methods_in_powers_of_ten": 1.8, "in_ωB97M-V": {"set_by": "the products' parting", "ΔH_kJ_per_mol": 218, "log10_of_the_prefactor_of_exp(−ΔH/RT)_per_s": 18.1}}}, "species": [{"species": "TeCl(OiPr)", "name": "chloro(isopropoxo)tellurium", "formula": "C3H7ClOTe", "spin": "singlet", "starts_relaxed": {"by the learned potential": 32, "by DFT, until clearly higher": 3}, "in_PBE0-D3(BJ)": {"bonds_to_the_centre": [{"ligand": "Cl", "count": 1, "distances_Å": {"Te–Cl": 2.338}, "bond_order": 0.86, "relaxed_force_constant_N_per_m": 219, "ligand's_intrinsic_charge_e": -0.34}, {"ligand": "OiPr", "count": 1, "distances_Å": {"Te–O": 1.93}, "bond_order": 0.86, "relaxed_force_constant_N_per_m": 345, "ligand's_intrinsic_charge_e": -0.38}], "angles_degrees": {"Cl–Te–O": [98]}, "centre's_charge_e": {"intrinsic": 0.72, "Bader": 1.01}, "dipole_moment_D": 2.24, "highest_filled_level_eV": -6.27, "orbital_gap_eV": 4.12, "zero_point_energy_kJ_per_mol": 260.0, "entropy_at_298_K_J_per_mol_K": 393, "strongest_harmonic_infrared_bands_[cm⁻¹,km/mol]": [[368, 42], [857, 38], [963, 81], [1137, 87], [3136, 31]], "atoms_Å": "Te 0.000 0.000 0.000; Cl -2.214 -0.696 0.283; C 0.354 2.775 -2.121; C -0.660 1.668 -2.293; C -1.090 1.483 -3.730; O -0.099 0.406 -1.884; H -0.068 3.734 -2.428; H 1.239 2.575 -2.728; H 0.658 2.864 -1.075; H -1.542 1.875 -1.676; H -1.812 0.671 -3.812; H -0.228 1.246 -4.356; H -1.549 2.399 -4.106"}}, {"species": "TeCl", "name": "tellurium monochloride", "formula": "ClTe", "spin": "doublet", "⟨S²⟩_in_ωB97M-V": 0.753, "starts_relaxed": {"by the learned potential": 8, "by DFT, until clearly higher": 1}, "in_PBE0-D3(BJ)": {"bonds_to_the_centre": [{"ligand": "Cl", "count": 1, "distances_Å": {"Te–Cl": 2.31}, "bond_order": 1.04, "relaxed_force_constant_N_per_m": 254, "ligand's_intrinsic_charge_e": -0.27}], "centre's_charge_e": {"intrinsic": 0.27, "Bader": 0.44}, "centre's_intrinsic_spin_population": 0.92, "dipole_moment_D": 1.35, "highest_filled_level_eV": -6.43, "orbital_gap_eV": 2.1, "zero_point_energy_kJ_per_mol": 2.4, "entropy_at_298_K_J_per_mol_K": 253, "strongest_harmonic_infrared_bands_[cm⁻¹,km/mol]": [[394, 27]], "atoms_Å": "Te 0.000 0.000 0.000; Cl -0.025 -2.109 0.943"}}, {"species": "OiPr", "name": "isopropoxyl radical", "formula": "C3H7O", "smiles": "CC(C)[O]", "spin": "doublet", "⟨S²⟩_in_ωB97M-V": 0.754}], "run_times": ["search over shapes, conformers and spins, with the learned potential OrbMol-v2, 3 runs (2 to 13 atoms): 8 to 45 s each on 4 vCPUs (AMD EPYC).", "PBE0-D3(BJ) relaxations and vibrations, in the DFT code (13 atoms): 195 s on 8 vCPUs (AMD EPYC).", "single points in four functionals, with PBE0's charges and bond orders, in the DFT code (13 atoms): 224 s on 8 vCPUs (AMD EPYC).", "PBE0-D3(BJ) relaxations and vibrations, in the DFT code, 2 runs (2 to 11 atoms): 35 to 47 s each on 4 vCPUs (AMD EPYC).", "single points in four functionals, with PBE0's charges and bond orders, in the DFT code, 2 runs (2 to 11 atoms): 40 to 49 s each on 4 vCPUs (AMD EPYC).", "PBE0 single points without and with spin–orbit coupling, in the DFT code, 3 runs (2 to 13 atoms): 13 to 33 s each on 4 vCPUs (AMD EPYC).", "CCSD(T) in a triple-zeta basis, and MP2 in a quadruple-zeta one, in the DFT code (13 atoms): 87 s on 16 vCPUs (AMD EPYC).", "CCSD(T) in a triple-zeta basis, and MP2 in a quadruple-zeta one, in the DFT code (2 atoms): 16 s on 4 vCPUs (AMD EPYC).", "CCSD(T) in a triple-zeta basis, and MP2 in a quadruple-zeta one, in the DFT code (11 atoms): 95 s on 8 vCPUs (AMD EPYC).", "PBE0-D3(BJ) single points of the two unrelaxed fragments, in the DFT code (2 atoms): 12 s on 4 vCPUs (AMD EPYC)."]}